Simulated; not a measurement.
{"formula": "MnSn2(BO3)2", "space_group": "C2/m", "property": "band gap and magnetic moments under pressure", "method": {"name": "r²SCAN+U+rVV10 (U = 1.7 eV on Mn), from cells of slightly less and more volume with the shape and atoms relaxed, at 0 K", "program": "dft", "known_error": "In our tests of r²SCAN on nine mostly stiff crystals without moments, the gap's dE/d ln V was on average 1.0 eV from the measured one and its dE/dP 7 meV per GPa, though a soft crystal's error per GPa can be many times that, and those tests say nothing of a magnet's slopes."}, "notes": ["Its molecules, chains or layers are only weakly bound to one another, so the modulus, and any slope per GPa, is rough.", "The slopes leave out spin–orbit coupling, which can change them.", "The remaining notes are on the crystal's structure and ground state.", "In our tests on oxides of divalent Mn or Ni, the gap in r²SCAN with a U was mostly too narrow, by up to 1.8 eV.", "r²SCAN+U+rVV10 can choose the wrong magnetic order, or give one to a crystal that really has none."], "caution": "The crystal's structure or ground state is in some doubt; see the notes after the results.", "structure": {"cell": {"a": 8.235, "b": 5.677, "c": 6.223, "beta": 96.29}, "sites": [["Mn", "2a", 0, 0, 0], ["Sn", "4i", 0.2966, 0, 0.6755], ["B", "4i", 0.4001, 0, 0.156], ["O", "4i", 0.2617, 0, 0.0133], ["O", "8j", -0.0186, 0.2952, 0.2271]], "relaxed_in": "r²SCAN+U+rVV10 (U = 1.7 eV on Mn)", "starting_structure": "a calculated one from the Alexandria database"}, "values": {"gap_slope_with_pressure_meV_per_GPa": -219, "gap_slope_with_log_volume_eV": 7.1, "least_direct_gap_slope_with_log_volume_eV": 7.55, "log_moment_slope_with_log_volume": 0.02, "hydrostatic_bulk_modulus_GPa": 32.4}, "ground_state": {"method": "r²SCAN+U+rVV10", "program": "dft", "energy_above_hull_meV_per_atom": 156, "band_gap_eV": 1.98, "band_gap_with_spin_orbit_eV": 1.97, "magnetic_order": "antiferromagnetic"}, "notes_on_the_results": {"notes": ["With 2% less and more volume (steps of 0.02 in ln V), and the shape and atoms relaxed, in the same magnetic order, the pressure changes by +0.72 and −0.58 GPa, which is a bulk modulus of 32.4 GPa. Each 1% of volume changes a by 0.18%, b by 0.17% and c by 0.63%, and the angles too.", "The r²SCAN+U+rVV10 gap changes by −144 meV when squeezed and by +140 meV when stretched, so dE/d ln V is 7.10 eV and dE/dP is −218.9 meV per GPa.", "The least direct gap changes by −154 meV when squeezed and by +148 meV when stretched, so its dE/d ln V is 7.55 eV and its dE/dP is −232.7 meV per GPa.", "The integral of the spin density's size, which is 0.45 μB per atom, changes by −0.05% when squeezed and by +0.04% when stretched, so d ln m/d ln V is 0.02.", "The remaining notes are on the crystal's structure and ground state.", "The crystal's relaxation moved far from the starting structure."]}, "run_times": {"this_property": ["r²SCAN+U+rVV10 relaxation in a fixed cell, 11 runs (22 atoms, 140 k-points, spin-polarised): from 28 s (2 steps) to 68 s (6 steps) on 16 vCPUs (AMD EPYC), summing to 8.5 min.", "r²SCAN+U+rVV10 single point with band energies, 3 runs (22 atoms, 140 k-points, bands at 85 k-points, spin-polarised): 27 to 34 s each on 16 vCPUs (AMD EPYC), summing to 94 s.", "Together these used 2.7 vCPU-hours."]}}